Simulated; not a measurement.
{"material": "amorphous Hf₀.₆Sr₀.₄O₁.₆ on 4H-SiC", "family": "amorphous insulators on GaN and silicon carbide", "design": {"channel": "4H-SiC", "host": "Hf", "guest": "Sr", "share": 0.4, "nitrogen": 0}, "what": "one periodic stack of amorphous Hf₀.₆Sr₀.₄O₁.₆ and 4H-SiC(0001), with two interfaces", "formula": "Hf21Sr14C120H24O68Si120", "method": "Quenched from the melt with the learned potential PET-MAD, and partly relaxed in r²SCAN with the channel's inner planes held. The barriers use this stack's line-up, HSE06 edges for the channel, and dielectric-dependent PBE0 edges for the vibrating glass. The channel is two mirrored halves, whose backs are capped with hydrogen and face each other across a gap.", "check_against_measurements": {"summary": "Barriers for holes were compared with 18 photoemission values from three groups, mostly of simple oxides on GaN. A change of insulator within one group's values was 0.63 eV off, against 1.03 eV for predicting no change, but among the metal oxides alone it was hardly better than predicting no change. Barriers for electrons failed the same check (1.6 eV off, no better than no change), and oxynitrides, the interface's own dipole and the other properties are unchecked.", "properties": {"barrier for holes": {"bar": "missed, with an error in a change of 0.63 eV, where 0.5 was allowed and predicting no change gives 1.03", "least_change_taken_as_resolved": "0.65 eV"}}, "failed": {"barrier for electrons": "an error in a change of 1.63 eV, against a bar of 0.50 and 1.60 for predicting no change"}}, "known_limit": "Against 12 measured cases on GaN and SiC, ten of this method's conduction edges were within about 0.8 eV, as often high as low. MgO's was about 3 eV too low, and that of an oxide of Al and Ti 1.5 eV too high. So a change in the barrier for electrons between insulators was no better than predicting none.", "caveats": ["By our own rule, a cell is partly crystallised if its cations' strongest Bragg peak is over half a perfect crystal's. Glassy ones have 0.15 to 0.4 of it, and some lie between.", "The hybrid's gaps of these glasses can miss those of real films by about 2 eV either way. Silica's is 9.9 eV against a measured 8.9 (Afanas'ev and Stesmans, 2000), and MgO's barriers on GaN are 2.3 eV for holes and 0.1 for electrons, against a measured 1.2 and 2.8 (Supardan and colleagues, 2019)."], "against_photoemission": "This very pair wasn't compared. In the check's HfO₂ on 4H-SiC, the insulator's conduction edge over the channel's valence edge is 0.23 eV above one group's measured value, and the barrier for holes is 0.57 eV above one group's measured value. This design may miss by another amount.", "quench_ps": 13.8, "partly_crystallised": false, "strongest_bragg_peak_of_the_cations": 0.459, "barriers_ev": {"electrons": -0.327, "holes": 3.107}, "r2scan_gap_at_one_k_point_ev": 2.116, "largest_force_left_ev_angstrom": 0.133, "structure_from_learned_potential": {"lattice_angstrom": [[9.228, 5.328, 0.0], [-9.228, 5.328, 0.0], [0.0, 0.0, 46.107]], "sites_fractional": [["Si", 0.0027, 0.5083, 0.5953], ["Si", 0.1678, 0.8376, 0.5939], ["Si", 0.9954, 0.9971, 0.5955], ["Si", 0.1645, 0.3404, 0.5964], ["Si", 0.332, 0.6681, 0.5934], ["Si", 0.3324, 0.1679, 0.5949], ["Si", 0.4991, 0.4992, 0.5942], ["Si", 0.6652, 0.8306, 0.5936], ["Si", 0.497, 0.0029, 0.5927], ["Si", 0.666, 0.3336, 0.5951], ["Si", 0.8303, 0.6666, 0.5956], ["Si", 0.8278, 0.1638, 0.5945], ["C", 0.1669, 0.6701, 0.5801], ["C", 0.3313, 0.0021, 0.5799], ["C", 0.1628, 0.1685, 0.5826], ["C", 0.3328, 0.5012, 0.5809], ["C", 0.5001, 0.8348, 0.5806], ["C", 0.4998, 0.3334, 0.5808], ["C", 0.6658, 0.666, 0.5805], ["C", 0.8315, 0.999, 0.5808], ["C", 0.6654, 0.1684, 0.5803], ["C", 0.8331, 0.502, 0.5818], ["C", 0.9978, 0.8327, 0.5815], ["C", 0.9961, 0.3357, 0.5822], ["Si", 0.1664, 0.667, 0.5395], ["Si", 0.3328, 0.0005, 0.5394], ["Si", 0.1657, 0.1671, 0.5408], ["Si", 0.333, 0.4997, 0.54], ["Si", 0.5001, 0.8334, 0.5396], ["Si", 0.5, 0.3331, 0.54], ["Si", 0.6667, 0.6665, 0.5397], ["Si", 0.8333, 0.9999, 0.5398], ["Si", 0.6666, 0.1674, 0.5396], ["Si", 0.8333, 0.5004, 0.5403], ["Si", 0.9994, 0.8331, 0.5402], ["Si", 0.9993, 0.3338, 0.5405], ["C", 0.1667, 0.5, 0.5262], ["C", 0.3333, 0.8333, 0.5262], ["C", 0.1667, 1.0, 0.5262], ["C", 0.3333, 0.3333, 0.5262], ["C", 0.5, 0.6667, 0.5262], ["C", 0.5, 0.1667, 0.5262], ["C", 0.6667, 0.5, 0.5262], ["C", 0.8333, 0.8333, 0.5262], ["C", 0.6667, 1.0, 0.5262], ["C", 0.8333, 0.3333, 0.5262], ["C", 0.0, 0.6667, 0.5262], ["C", 0.0, 0.1667, 0.5262], ["Si", 0.1667, 0.5, 0.4851], ["Si", 0.3333, 0.8333, 0.4851], ["Si", 0.1667, 1.0, 0.4851], ["Si", 0.3333, 0.3333, 0.4851], ["Si", 0.5, 0.6667, 0.4851], ["Si", 0.5, 0.1667, 0.4851], ["Si", 0.6667, 0.5, 0.4851], ["Si", 0.8333, 0.8333, 0.4851], ["Si", 0.6667, 1.0, 0.4851], ["Si", 0.8333, 0.3333, 0.4851], ["Si", 0.0, 0.6667, 0.4851], ["Si", 0.0, 0.1667, 0.4851], ["C", 0.1667, 0.6667, 0.4715], ["C", 0.3333, 0.0, 0.4715], ["C", 0.1667, 0.1667, 0.4715], ["C", 0.3333, 0.5, 0.4715], ["C", 0.5, 0.8333, 0.4715], ["C", 0.5, 0.3333, 0.4715], ["C", 0.6667, 0.6667, 0.4715], ["C", 0.8333, 0.0, 0.4715], ["C", 0.6667, 0.1667, 0.4715], ["C", 0.8333, 0.5, 0.4715], ["C", 0.0, 0.8333, 0.4715], ["C", 0.0, 0.3333, 0.4715], ["Si", 0.1667, 0.6667, 0.4305], ["Si", 0.3333, 0.0, 0.4305], ["Si", 0.1667, 0.1667, 0.4305], ["Si", 0.3333, 0.5, 0.4305], ["Si", 0.5, 0.8333, 0.4305], ["Si", 0.5, 0.3333, 0.4305], ["Si", 0.6667, 0.6667, 0.4305], ["Si", 0.8333, 0.0, 0.4305], ["Si", 0.6667, 0.1667, 0.4305], ["Si", 0.8333, 0.5, 0.4305], ["Si", 0.0, 0.8333, 0.4305], ["Si", 0.0, 0.3333, 0.4305], ["C", 1.0, 0.5, 0.417], ["C", 0.1667, 0.8333, 0.417], ["C", 0.0, 0.0, 0.417], ["C", 0.1667, 0.3333, 0.417], ["C", 0.3333, 0.6667, 0.417], ["C", 0.3333, 0.1667, 0.417], ["C", 0.5, 0.5, 0.417], ["C", 0.6667, 0.8333, 0.417], ["C", 0.5, 1.0, 0.417], ["C", 0.6667, 0.3333, 0.417], ["C", 0.8333, 0.6667, 0.417], ["C", 0.8333, 0.1667, 0.417], ["Si", 1.0, 0.5, 0.3759], ["Si", 0.1667, 0.8333, 0.3759], ["Si", 0.0, 0.0, 0.3759], ["Si", 0.1667, 0.3333, 0.3759], ["Si", 0.3333, 0.6667, 0.3759], ["Si", 0.3333, 0.1667, 0.3759], ["Si", 0.5, 0.5, 0.3759], ["Si", 0.6667, 0.8333, 0.3759], ["Si", 0.5, 1.0, 0.3759], ["Si", 0.6667, 0.3333, 0.3759], ["Si", 0.8333, 0.6667, 0.3759], ["Si", 0.8333, 0.1667, 0.3759], ["C", 0.1667, 0.6667, 0.3622], ["C", 0.3333, 0.0, 0.3622], ["C", 0.1667, 0.1667, 0.3622], ["C", 0.3333, 0.5, 0.3622], ["C", 0.5, 0.8333, 0.3622], ["C", 0.5, 0.3333, 0.3622], ["C", 0.6667, 0.6667, 0.3622], ["C", 0.8333, 0.0, 0.3622], ["C", 0.6667, 0.1667, 0.3622], ["C", 0.8333, 0.5, 0.3622], ["C", 0.0, 0.8333, 0.3622], ["C", 0.0, 0.3333, 0.3622], ["H", 0.1667, 0.6667, 0.339], ["H", 0.3333, 0.0, 0.339], ["H", 0.1667, 0.1667, 0.339], ["H", 0.3333, 0.5, 0.339], ["H", 0.5, 0.8333, 0.339], ["H", 0.5, 0.3333, 0.339], ["H", 0.6667, 0.6667, 0.339], ["H", 0.8333, 0.0, 0.339], ["H", 0.6667, 0.1667, 0.339], ["H", 0.8333, 0.5, 0.339], ["H", 0.0, 0.8333, 0.339], ["H", 0.0, 0.3333, 0.339], ["Si", 0.0035, 0.5022, 0.9981], ["Si", 0.1674, 0.8345, 0.0009], ["Si", 0.0006, 0.0032, 0.0011], ["Si", 0.1703, 0.3339, 0.999], ["Si", 0.3368, 0.6659, 0.9988], ["Si", 0.3322, 0.1682, 0.0002], ["Si", 0.5003, 0.5007, 0.9987], ["Si", 0.6655, 0.8342, 0.0005], ["Si", 0.5013, 0.0045, 0.9989], ["Si", 0.6727, 0.3405, 0.998], ["Si", 0.8349, 0.6722, 0.0003], ["Si", 0.8324, 0.1671, 0.9996], ["C", 0.1699, 0.668, 0.0126], ["C", 0.3345, 0.0017, 0.0134], ["C", 0.1669, 0.1672, 0.0142], ["C", 0.3354, 0.501, 0.0135], ["C", 0.5002, 0.8362, 0.0129], ["C", 0.5017, 0.3349, 0.0124], ["C", 0.666, 0.6679, 0.0135], ["C", 0.8325, 0.0003, 0.0136], ["C", 0.6674, 0.1703, 0.0129], ["C", 0.8377, 0.5053, 0.0129], ["C", 0.0019, 0.8366, 0.0142], ["C", 0.0008, 0.3341, 0.0126], ["Si", 0.1671, 0.6664, 0.0541], ["Si", 0.3338, 0.0004, 0.0545], ["Si", 0.1667, 0.167, 0.0548], ["Si", 0.3337, 0.5001, 0.0542], ["Si", 0.4999, 0.8338, 0.0543], ["Si", 0.5004, 0.3338, 0.0539], ["Si", 0.6661, 0.6665, 0.0545], ["Si", 0.8331, 0.0002, 0.0547], ["Si", 0.6668, 0.1676, 0.0541], ["Si", 0.8341, 0.5006, 0.054], ["Si", 0.0004, 0.8338, 0.0549], ["Si", 0.0, 0.3337, 0.0539], ["C", 0.1667, 0.5, 0.0681], ["C", 0.3333, 0.8333, 0.0681], ["C", 0.1667, 1.0, 0.0681], ["C", 0.3333, 0.3333, 0.0681], ["C", 0.5, 0.6667, 0.0681], ["C", 0.5, 0.1667, 0.0681], ["C", 0.6667, 0.5, 0.0681], ["C", 0.8333, 0.8333, 0.0681], ["C", 0.6667, 1.0, 0.0681], ["C", 0.8333, 0.3333, 0.0681], ["C", 0.0, 0.6667, 0.0681], ["C", 0.0, 0.1667, 0.0681], ["Si", 0.1667, 0.5, 0.1092], ["Si", 0.3333, 0.8333, 0.1092], ["Si", 0.1667, 1.0, 0.1092], ["Si", 0.3333, 0.3333, 0.1092], ["Si", 0.5, 0.6667, 0.1092], ["Si", 0.5, 0.1667, 0.1092], ["Si", 0.6667, 0.5, 0.1092], ["Si", 0.8333, 0.8333, 0.1092], ["Si", 0.6667, 1.0, 0.1092], ["Si", 0.8333, 0.3333, 0.1092], ["Si", 0.0, 0.6667, 0.1092], ["Si", 0.0, 0.1667, 0.1092], ["C", 0.1667, 0.6667, 0.1229], ["C", 0.3333, 0.0, 0.1229], ["C", 0.1667, 0.1667, 0.1229], ["C", 0.3333, 0.5, 0.1229], ["C", 0.5, 0.8333, 0.1229], ["C", 0.5, 0.3333, 0.1229], ["C", 0.6667, 0.6667, 0.1229], ["C", 0.8333, 0.0, 0.1229], ["C", 0.6667, 0.1667, 0.1229], ["C", 0.8333, 0.5, 0.1229], ["C", 0.0, 0.8333, 0.1229], ["C", 0.0, 0.3333, 0.1229], ["Si", 0.1667, 0.6667, 0.1638], ["Si", 0.3333, 0.0, 0.1638], ["Si", 0.1667, 0.1667, 0.1638], ["Si", 0.3333, 0.5, 0.1638], ["Si", 0.5, 0.8333, 0.1638], ["Si", 0.5, 0.3333, 0.1638], ["Si", 0.6667, 0.6667, 0.1638], ["Si", 0.8333, 0.0, 0.1638], ["Si", 0.6667, 0.1667, 0.1638], ["Si", 0.8333, 0.5, 0.1638], ["Si", 0.0, 0.8333, 0.1638], ["Si", 0.0, 0.3333, 0.1638], ["C", 1.0, 0.5, 0.1774], ["C", 0.1667, 0.8333, 0.1774], ["C", 0.0, 0.0, 0.1774], ["C", 0.1667, 0.3333, 0.1774], ["C", 0.3333, 0.6667, 0.1774], ["C", 0.3333, 0.1667, 0.1774], ["C", 0.5, 0.5, 0.1774], ["C", 0.6667, 0.8333, 0.1774], ["C", 0.5, 1.0, 0.1774], ["C", 0.6667, 0.3333, 0.1774], ["C", 0.8333, 0.6667, 0.1774], ["C", 0.8333, 0.1667, 0.1774], ["Si", 1.0, 0.5, 0.2184], ["Si", 0.1667, 0.8333, 0.2184], ["Si", 0.0, 0.0, 0.2184], ["Si", 0.1667, 0.3333, 0.2184], ["Si", 0.3333, 0.6667, 0.2184], ["Si", 0.3333, 0.1667, 0.2184], ["Si", 0.5, 0.5, 0.2184], ["Si", 0.6667, 0.8333, 0.2184], ["Si", 0.5, 1.0, 0.2184], ["Si", 0.6667, 0.3333, 0.2184], ["Si", 0.8333, 0.6667, 0.2184], ["Si", 0.8333, 0.1667, 0.2184], ["C", 0.1667, 0.6667, 0.2321], ["C", 0.3333, 0.0, 0.2321], ["C", 0.1667, 0.1667, 0.2321], ["C", 0.3333, 0.5, 0.2321], ["C", 0.5, 0.8333, 0.2321], ["C", 0.5, 0.3333, 0.2321], ["C", 0.6667, 0.6667, 0.2321], ["C", 0.8333, 0.0, 0.2321], ["C", 0.6667, 0.1667, 0.2321], ["C", 0.8333, 0.5, 0.2321], ["C", 0.0, 0.8333, 0.2321], ["C", 0.0, 0.3333, 0.2321], ["H", 0.1667, 0.6667, 0.2553], ["H", 0.3333, 0.0, 0.2553], ["H", 0.1667, 0.1667, 0.2553], ["H", 0.3333, 0.5, 0.2553], ["H", 0.5, 0.8333, 0.2553], ["H", 0.5, 0.3333, 0.2553], ["H", 0.6667, 0.6667, 0.2553], ["H", 0.8333, 0.0, 0.2553], ["H", 0.6667, 0.1667, 0.2553], ["H", 0.8333, 0.5, 0.2553], ["H", 0.0, 0.8333, 0.2553], ["H", 0.0, 0.3333, 0.2553], ["O", 0.5463, 0.9118, 0.7337], ["O", 0.9963, 0.9981, 0.9648], ["Hf", 0.6598, 0.0209, 0.9345], ["O", 0.9339, 0.0036, 0.8285], ["Hf", 0.5071, 0.704, 0.8202], ["O", 0.3176, 0.1557, 0.9646], ["O", 0.678, 0.6061, 0.7453], ["O", 0.017, 0.4185, 0.7807], ["O", 0.6664, 0.8269, 0.63], ["O", 0.6859, 0.356, 0.9631], ["O", 0.7066, 0.1905, 0.7515], ["O", 0.8088, 0.9591, 0.7382], ["O", 0.4875, 0.5892, 0.7826], ["O", 0.2018, 0.8269, 0.6901], ["O", 0.4361, 0.8244, 0.6747], ["Sr", 0.4091, 0.5747, 0.6688], ["Hf", 0.3475, 0.7853, 0.7162], ["O", 0.1779, 0.3273, 0.9646], ["O", 0.3061, 0.0156, 0.9118], ["Sr", 0.8919, 0.3419, 0.6647], ["O", 0.334, 0.1645, 0.6297], ["Sr", 0.2733, 0.7733, 0.9259], ["Hf", 0.8324, 0.824, 0.6616], ["O", 0.3002, 0.6157, 0.8343], ["O", 0.9897, 0.7842, 0.752], ["Sr", 0.8678, 0.5489, 0.9308], ["O", 0.7635, 0.1873, 0.8109], ["O", 0.3253, 0.6716, 0.6289], ["O", 0.8501, 0.5469, 0.8017], ["Hf", 0.8026, 0.3538, 0.7805], ["Sr", 0.1638, 0.1826, 0.6579], ["Sr", 0.4296, 0.4001, 0.7357], ["Hf", 0.1893, 0.6996, 0.6549], ["Hf", 0.4852, 0.6381, 0.9335], ["Hf", 0.6084, 0.7672, 0.7511], ["O", 0.8978, 0.4892, 0.7405], ["O", 0.166, 0.5621, 0.6933], ["O", 0.4456, 0.6464, 0.7232], ["O", 0.0119, 0.507, 0.9627], ["O", 0.5951, 0.3521, 0.7799], ["O", 0.6693, 0.6491, 0.6812], ["O", 0.7824, 0.9675, 0.6804], ["Sr", 0.1167, 0.6694, 0.7988], ["O", 0.9473, 0.2519, 0.715], ["O", 0.1334, 0.096, 0.7065], ["Hf", 0.8368, 0.6217, 0.7197], ["O", 0.8385, 0.6945, 0.9651], ["O", 0.3285, 0.5199, 0.9041], ["O", 0.964, 0.113, 0.7804], ["Hf", 0.0054, 0.9253, 0.7893], ["O", 0.081, 0.5711, 0.8953], ["Hf", 0.8299, 0.845, 0.9368], ["Sr", 0.4739, 0.0541, 0.7744], ["O", 0.615, 0.6031, 0.8326], ["O", 0.6721, 0.3392, 0.6309], ["O", 0.822, 0.1513, 0.964], ["Sr", 0.1309, 0.3137, 0.8085], ["O", 0.7925, 0.4834, 0.6867], ["O", 0.1769, 0.8416, 0.6296], ["O", 0.9494, 0.8056, 0.6951], ["O", 0.5615, 0.8639, 0.7878], ["O", 0.1852, 0.3544, 0.7468], ["Sr", 0.4105, 0.0866, 0.6703], ["O", 0.8052, 0.1425, 0.6298], ["O", 0.4982, 0.0069, 0.628], ["O", 0.6535, 0.1283, 0.683], ["O", 0.5041, 0.5089, 0.9631], ["O", 0.6769, 0.6765, 0.9134], ["O", 0.6643, 0.8357, 0.9637], ["Hf", 0.7316, 0.0826, 0.7187], ["O", 0.0217, 0.5379, 0.6312], ["O", 0.5079, 0.4998, 0.6294], ["O", 0.1644, 0.8401, 0.9646], ["Hf", 0.0372, 0.1474, 0.7388], ["O", 0.9904, 0.8509, 0.9135], ["Sr", 0.5066, 0.2379, 0.9287], ["Hf", 0.1645, 0.9907, 0.9399], ["O", 0.6525, 0.8888, 0.8411], ["O", 0.5155, 0.8299, 0.9158], ["Hf", 0.2005, 0.5181, 0.8732], ["Hf", 0.7738, 0.004, 0.8045], ["Sr", 0.02, 0.3224, 0.9335], ["O", 0.6935, 0.1816, 0.9085], ["O", 0.0661, 0.3258, 0.86], ["Hf", 0.6749, 0.562, 0.793], ["O", 0.1265, 0.8829, 0.8121], ["O", 0.1587, 0.0634, 0.7602], ["O", 0.8161, 0.6652, 0.6315], ["O", 0.7727, 0.7993, 0.7887], ["Hf", 0.1365, 0.9232, 0.7232], ["Sr", 0.8133, 0.8079, 0.8656], ["Hf", 0.6334, 0.4639, 0.6595], ["O", 0.3425, 0.9758, 0.7312], ["Hf", 0.0828, 0.4722, 0.7359], ["O", 0.8232, 0.0011, 0.9113], ["Hf", 0.6324, 0.9733, 0.6535], ["Sr", 0.8078, 0.1449, 0.868], ["O", 0.9789, 0.9774, 0.6314], ["O", 0.2144, 0.6738, 0.7499], ["O", 0.5053, 0.0102, 0.9629], ["O", 0.1631, 0.3596, 0.6313], ["O", 0.3515, 0.6653, 0.9633], ["O", 0.4574, 0.3446, 0.6836]]}, "structure_after_r2scan": {"lattice_angstrom": [[9.228, 5.328, 0.0], [-9.228, 5.328, 0.0], [0.0, 0.0, 46.107]], "sites_fractional": [["Si", 0.0018, 0.5048, 0.5951], ["Si", 0.1683, 0.835, 0.594], ["Si", 0.9954, 0.9943, 0.5955], ["Si", 0.1651, 0.3384, 0.5964], ["Si", 0.3327, 0.6656, 0.593], ["Si", 0.333, 0.1655, 0.5949], ["Si", 0.4992, 0.4965, 0.5938], ["Si", 0.6656, 0.8287, 0.5934], ["Si", 0.4975, 0.0003, 0.5929], ["Si", 0.666, 0.3308, 0.5948], ["Si", 0.8303, 0.664, 0.5954], ["Si", 0.8278, 0.1611, 0.5946], ["C", 0.1668, 0.6675, 0.5802], ["C", 0.3318, 0.9998, 0.5801], ["C", 0.1631, 0.1664, 0.5829], ["C", 0.3331, 0.499, 0.5808], ["C", 0.5003, 0.8328, 0.5807], ["C", 0.4999, 0.331, 0.5807], ["C", 0.6659, 0.6642, 0.5805], ["C", 0.832, 0.9972, 0.5809], ["C", 0.6656, 0.166, 0.5804], ["C", 0.8328, 0.4996, 0.5818], ["C", 0.9984, 0.8306, 0.5816], ["C", 0.996, 0.333, 0.5824], ["Si", 0.1664, 0.6667, 0.5396], ["Si", 0.3329, 0.0, 0.5396], ["Si", 0.1657, 0.1666, 0.5408], ["Si", 0.3331, 0.4993, 0.5399], ["Si", 0.5002, 0.8331, 0.5396], ["Si", 0.5, 0.3326, 0.5399], ["Si", 0.6667, 0.6662, 0.5397], ["Si", 0.8333, 0.9996, 0.5399], ["Si", 0.6665, 0.1669, 0.5397], ["Si", 0.8333, 0.5, 0.5402], ["Si", 0.9996, 0.8327, 0.5402], ["Si", 0.9991, 0.3332, 0.5405], ["C", 0.1667, 0.5, 0.5262], ["C", 0.3333, 0.8333, 0.5262], ["C", 0.1667, 1.0, 0.5262], ["C", 0.3333, 0.3333, 0.5262], ["C", 0.5, 0.6667, 0.5262], ["C", 0.5, 0.1667, 0.5262], ["C", 0.6667, 0.5, 0.5262], ["C", 0.8333, 0.8333, 0.5262], ["C", 0.6667, 1.0, 0.5262], ["C", 0.8333, 0.3333, 0.5262], ["C", 0.0, 0.6667, 0.5262], ["C", 0.0, 0.1667, 0.5262], ["Si", 0.1667, 0.5, 0.4851], ["Si", 0.3333, 0.8333, 0.4851], ["Si", 0.1667, 1.0, 0.4851], ["Si", 0.3333, 0.3333, 0.4851], ["Si", 0.5, 0.6667, 0.4851], ["Si", 0.5, 0.1667, 0.4851], ["Si", 0.6667, 0.5, 0.4851], ["Si", 0.8333, 0.8333, 0.4851], ["Si", 0.6667, 1.0, 0.4851], ["Si", 0.8333, 0.3333, 0.4851], ["Si", 0.0, 0.6667, 0.4851], ["Si", 0.0, 0.1667, 0.4851], ["C", 0.1667, 0.6667, 0.4715], ["C", 0.3333, 0.0, 0.4715], ["C", 0.1667, 0.1667, 0.4715], ["C", 0.3333, 0.5, 0.4715], ["C", 0.5, 0.8333, 0.4715], ["C", 0.5, 0.3333, 0.4715], ["C", 0.6667, 0.6667, 0.4715], ["C", 0.8333, 0.0, 0.4715], ["C", 0.6667, 0.1667, 0.4715], ["C", 0.8333, 0.5, 0.4715], ["C", 0.0, 0.8333, 0.4715], ["C", 0.0, 0.3333, 0.4715], ["Si", 0.1667, 0.6667, 0.4305], ["Si", 0.3333, 0.0, 0.4305], ["Si", 0.1667, 0.1667, 0.4305], ["Si", 0.3333, 0.5, 0.4305], ["Si", 0.5, 0.8333, 0.4305], ["Si", 0.5, 0.3333, 0.4305], ["Si", 0.6667, 0.6667, 0.4305], ["Si", 0.8333, 0.0, 0.4305], ["Si", 0.6667, 0.1667, 0.4305], ["Si", 0.8333, 0.5, 0.4305], ["Si", 0.0, 0.8333, 0.4305], ["Si", 0.0, 0.3333, 0.4305], ["C", 1.0, 0.5, 0.417], ["C", 0.1667, 0.8333, 0.417], ["C", 0.0, 0.0, 0.417], ["C", 0.1667, 0.3333, 0.417], ["C", 0.3333, 0.6667, 0.417], ["C", 0.3333, 0.1667, 0.417], ["C", 0.5, 0.5, 0.417], ["C", 0.6667, 0.8333, 0.417], ["C", 0.5, 1.0, 0.417], ["C", 0.6667, 0.3333, 0.417], ["C", 0.8333, 0.6667, 0.417], ["C", 0.8333, 0.1667, 0.417], ["Si", 1.0, 0.5, 0.3759], ["Si", 0.1667, 0.8333, 0.3759], ["Si", 0.0, 0.0, 0.3759], ["Si", 0.1667, 0.3333, 0.3759], ["Si", 0.3333, 0.6667, 0.3759], ["Si", 0.3333, 0.1667, 0.3759], ["Si", 0.5, 0.5, 0.3759], ["Si", 0.6667, 0.8333, 0.3759], ["Si", 0.5, 1.0, 0.3759], ["Si", 0.6667, 0.3333, 0.3759], ["Si", 0.8333, 0.6667, 0.3759], ["Si", 0.8333, 0.1667, 0.3759], ["C", 0.1667, 0.6667, 0.3622], ["C", 0.3333, 0.0, 0.3622], ["C", 0.1667, 0.1667, 0.3622], ["C", 0.3333, 0.5, 0.3622], ["C", 0.5, 0.8333, 0.3622], ["C", 0.5, 0.3333, 0.3622], ["C", 0.6667, 0.6667, 0.3622], ["C", 0.8333, 0.0, 0.3622], ["C", 0.6667, 0.1667, 0.3622], ["C", 0.8333, 0.5, 0.3622], ["C", 0.0, 0.8333, 0.3622], ["C", 0.0, 0.3333, 0.3622], ["H", 0.1667, 0.6667, 0.339], ["H", 0.3333, 0.0, 0.339], ["H", 0.1667, 0.1667, 0.339], ["H", 0.3333, 0.5, 0.339], ["H", 0.5, 0.8333, 0.339], ["H", 0.5, 0.3333, 0.339], ["H", 0.6667, 0.6667, 0.339], ["H", 0.8333, 0.0, 0.339], ["H", 0.6667, 0.1667, 0.339], ["H", 0.8333, 0.5, 0.339], ["H", 0.0, 0.8333, 0.339], ["H", 0.0, 0.3333, 0.339], ["Si", 0.0029, 0.5005, 0.9984], ["Si", 0.1672, 0.8333, 0.0011], ["Si", 0.0003, 0.0017, 0.0013], ["Si", 0.1699, 0.3324, 0.9992], ["Si", 0.3362, 0.6645, 0.9991], ["Si", 0.332, 0.1669, 0.0006], ["Si", 0.4999, 0.4991, 0.9993], ["Si", 0.6652, 0.8328, 0.0009], ["Si", 0.5009, 0.0026, 0.9993], ["Si", 0.6714, 0.3381, 0.9985], ["Si", 0.8342, 0.6701, 0.0009], ["Si", 0.8314, 0.1652, 0.9999], ["C", 0.1695, 0.6668, 0.0126], ["C", 0.3343, 0.0005, 0.0134], ["C", 0.1666, 0.1661, 0.0142], ["C", 0.3348, 0.4998, 0.0136], ["C", 0.4999, 0.8347, 0.013], ["C", 0.5012, 0.3334, 0.0126], ["C", 0.6657, 0.6667, 0.0137], ["C", 0.8324, 0.9992, 0.0137], ["C", 0.667, 0.1687, 0.013], ["C", 0.8369, 0.5034, 0.0129], ["C", 0.0016, 0.8352, 0.0142], ["C", 0.0003, 0.3325, 0.0125], ["Si", 0.1671, 0.6662, 0.0541], ["Si", 0.3338, 0.0001, 0.0545], ["Si", 0.1666, 0.1666, 0.0548], ["Si", 0.3335, 0.4999, 0.0543], ["Si", 0.4998, 0.8335, 0.0543], ["Si", 0.5002, 0.3333, 0.0541], ["Si", 0.666, 0.6663, 0.0546], ["Si", 0.8331, 0.9998, 0.0547], ["Si", 0.6666, 0.1673, 0.0541], ["Si", 0.834, 0.5003, 0.0541], ["Si", 0.0003, 0.8336, 0.0549], ["Si", 0.9998, 0.3332, 0.0539], ["C", 0.1667, 0.5, 0.0681], ["C", 0.3333, 0.8333, 0.0681], ["C", 0.1667, 1.0, 0.0681], ["C", 0.3333, 0.3333, 0.0681], ["C", 0.5, 0.6667, 0.0681], ["C", 0.5, 0.1667, 0.0681], ["C", 0.6667, 0.5, 0.0681], ["C", 0.8333, 0.8333, 0.0681], ["C", 0.6667, 1.0, 0.0681], ["C", 0.8333, 0.3333, 0.0681], ["C", 0.0, 0.6667, 0.0681], ["C", 0.0, 0.1667, 0.0681], ["Si", 0.1667, 0.5, 0.1092], ["Si", 0.3333, 0.8333, 0.1092], ["Si", 0.1667, 1.0, 0.1092], ["Si", 0.3333, 0.3333, 0.1092], ["Si", 0.5, 0.6667, 0.1092], ["Si", 0.5, 0.1667, 0.1092], ["Si", 0.6667, 0.5, 0.1092], ["Si", 0.8333, 0.8333, 0.1092], ["Si", 0.6667, 1.0, 0.1092], ["Si", 0.8333, 0.3333, 0.1092], ["Si", 0.0, 0.6667, 0.1092], ["Si", 0.0, 0.1667, 0.1092], ["C", 0.1667, 0.6667, 0.1229], ["C", 0.3333, 0.0, 0.1229], ["C", 0.1667, 0.1667, 0.1229], ["C", 0.3333, 0.5, 0.1229], ["C", 0.5, 0.8333, 0.1229], ["C", 0.5, 0.3333, 0.1229], ["C", 0.6667, 0.6667, 0.1229], ["C", 0.8333, 0.0, 0.1229], ["C", 0.6667, 0.1667, 0.1229], ["C", 0.8333, 0.5, 0.1229], ["C", 0.0, 0.8333, 0.1229], ["C", 0.0, 0.3333, 0.1229], ["Si", 0.1667, 0.6667, 0.1638], ["Si", 0.3333, 0.0, 0.1638], ["Si", 0.1667, 0.1667, 0.1638], ["Si", 0.3333, 0.5, 0.1638], ["Si", 0.5, 0.8333, 0.1638], ["Si", 0.5, 0.3333, 0.1638], ["Si", 0.6667, 0.6667, 0.1638], ["Si", 0.8333, 0.0, 0.1638], ["Si", 0.6667, 0.1667, 0.1638], ["Si", 0.8333, 0.5, 0.1638], ["Si", 0.0, 0.8333, 0.1638], ["Si", 0.0, 0.3333, 0.1638], ["C", 1.0, 0.5, 0.1774], ["C", 0.1667, 0.8333, 0.1774], ["C", 0.0, 0.0, 0.1774], ["C", 0.1667, 0.3333, 0.1774], ["C", 0.3333, 0.6667, 0.1774], ["C", 0.3333, 0.1667, 0.1774], ["C", 0.5, 0.5, 0.1774], ["C", 0.6667, 0.8333, 0.1774], ["C", 0.5, 1.0, 0.1774], ["C", 0.6667, 0.3333, 0.1774], ["C", 0.8333, 0.6667, 0.1774], ["C", 0.8333, 0.1667, 0.1774], ["Si", 1.0, 0.5, 0.2184], ["Si", 0.1667, 0.8333, 0.2184], ["Si", 0.0, 0.0, 0.2184], ["Si", 0.1667, 0.3333, 0.2184], ["Si", 0.3333, 0.6667, 0.2184], ["Si", 0.3333, 0.1667, 0.2184], ["Si", 0.5, 0.5, 0.2184], ["Si", 0.6667, 0.8333, 0.2184], ["Si", 0.5, 1.0, 0.2184], ["Si", 0.6667, 0.3333, 0.2184], ["Si", 0.8333, 0.6667, 0.2184], ["Si", 0.8333, 0.1667, 0.2184], ["C", 0.1667, 0.6667, 0.2321], ["C", 0.3333, 0.0, 0.2321], ["C", 0.1667, 0.1667, 0.2321], ["C", 0.3333, 0.5, 0.2321], ["C", 0.5, 0.8333, 0.2321], ["C", 0.5, 0.3333, 0.2321], ["C", 0.6667, 0.6667, 0.2321], ["C", 0.8333, 0.0, 0.2321], ["C", 0.6667, 0.1667, 0.2321], ["C", 0.8333, 0.5, 0.2321], ["C", 0.0, 0.8333, 0.2321], ["C", 0.0, 0.3333, 0.2321], ["H", 0.1667, 0.6667, 0.2553], ["H", 0.3333, 0.0, 0.2553], ["H", 0.1667, 0.1667, 0.2553], ["H", 0.3333, 0.5, 0.2553], ["H", 0.5, 0.8333, 0.2553], ["H", 0.5, 0.3333, 0.2553], ["H", 0.6667, 0.6667, 0.2553], ["H", 0.8333, 0.0, 0.2553], ["H", 0.6667, 0.1667, 0.2553], ["H", 0.8333, 0.5, 0.2553], ["H", 0.0, 0.8333, 0.2553], ["H", 0.0, 0.3333, 0.2553], ["O", 0.5483, 0.8965, 0.7349], ["O", 0.9956, 0.9955, 0.9648], ["Hf", 0.6574, 0.016, 0.935], ["O", 0.954, 0.9745, 0.8272], ["Hf", 0.5207, 0.6912, 0.8209], ["O", 0.3179, 0.1535, 0.9648], ["O", 0.6853, 0.5896, 0.7453], ["O", 0.0271, 0.4037, 0.7807], ["O", 0.6681, 0.8245, 0.6299], ["O", 0.683, 0.3515, 0.9634], ["O", 0.708, 0.1717, 0.7535], ["O", 0.8129, 0.9489, 0.7395], ["O", 0.4997, 0.5777, 0.7836], ["O", 0.1971, 0.8065, 0.6905], ["O", 0.4396, 0.8158, 0.6749], ["Sr", 0.4046, 0.5626, 0.6677], ["Hf", 0.3527, 0.774, 0.7159], ["O", 0.1782, 0.3254, 0.9647], ["O", 0.3049, 0.014, 0.9122], ["Sr", 0.8919, 0.3352, 0.6649], ["O", 0.334, 0.1601, 0.6297], ["Sr", 0.2708, 0.7701, 0.9261], ["Hf", 0.8328, 0.8173, 0.6614], ["O", 0.3126, 0.6002, 0.835], ["O", 0.0015, 0.7697, 0.7512], ["Sr", 0.8635, 0.5411, 0.932], ["O", 0.7887, 0.1744, 0.8119], ["O", 0.3265, 0.6666, 0.6287], ["O", 0.8655, 0.5378, 0.8019], ["Hf", 0.8119, 0.3369, 0.7814], ["Sr", 0.1629, 0.1775, 0.6572], ["Sr", 0.435, 0.3887, 0.7343], ["Hf", 0.1882, 0.6902, 0.6539], ["Hf", 0.4829, 0.6319, 0.9343], ["Hf", 0.6145, 0.7532, 0.7512], ["O", 0.9029, 0.4703, 0.7407], ["O", 0.1669, 0.5459, 0.6931], ["O", 0.4511, 0.6324, 0.7236], ["O", 0.0109, 0.5035, 0.963], ["O", 0.6061, 0.3375, 0.7825], ["O", 0.6626, 0.645, 0.679], ["O", 0.7826, 0.96, 0.6815], ["Sr", 0.1318, 0.655, 0.7982], ["O", 0.9475, 0.2382, 0.7159], ["O", 0.1351, 0.0839, 0.705], ["Hf", 0.8472, 0.6084, 0.7207], ["O", 0.8369, 0.6903, 0.9655], ["O", 0.3308, 0.504, 0.9048], ["O", 0.9831, 0.099, 0.7809], ["Hf", 0.0277, 0.9143, 0.7885], ["O", 0.0886, 0.5626, 0.8948], ["Hf", 0.8287, 0.8391, 0.9377], ["Sr", 0.4632, 0.0389, 0.7749], ["O", 0.63, 0.5915, 0.8332], ["O", 0.6722, 0.3338, 0.6308], ["O", 0.819, 0.1478, 0.9643], ["Sr", 0.1393, 0.3022, 0.8095], ["O", 0.7914, 0.4758, 0.6869], ["O", 0.1779, 0.836, 0.6299], ["O", 0.9456, 0.7921, 0.6954], ["O", 0.5761, 0.8504, 0.7888], ["O", 0.1908, 0.3398, 0.7457], ["Sr", 0.4143, 0.084, 0.6696], ["O", 0.806, 0.1384, 0.6302], ["O", 0.4997, 0.0005, 0.6284], ["O", 0.6542, 0.1202, 0.6842], ["O", 0.5044, 0.5062, 0.9637], ["O", 0.6758, 0.6705, 0.914], ["O", 0.6638, 0.8331, 0.9639], ["Hf", 0.7314, 0.0687, 0.7192], ["O", 0.0187, 0.5306, 0.6312], ["O", 0.5067, 0.4924, 0.629], ["O", 0.1645, 0.8393, 0.9648], ["Hf", 0.0411, 0.1333, 0.7381], ["O", 0.9894, 0.8437, 0.9141], ["Sr", 0.5056, 0.2373, 0.9286], ["Hf", 0.165, 0.9906, 0.9405], ["O", 0.6728, 0.8784, 0.8414], ["O", 0.5116, 0.8236, 0.916], ["Hf", 0.2069, 0.5054, 0.8738], ["Hf", 0.791, 0.9857, 0.8041], ["Sr", 0.0177, 0.3161, 0.9342], ["O", 0.6895, 0.1758, 0.9085], ["O", 0.0712, 0.313, 0.8609], ["Hf", 0.6877, 0.55, 0.7934], ["O", 0.1791, 0.8918, 0.8054], ["O", 0.1678, 0.0517, 0.7579], ["O", 0.8174, 0.6599, 0.6315], ["O", 0.7884, 0.785, 0.7876], ["Hf", 0.1406, 0.9111, 0.7215], ["Sr", 0.8259, 0.7971, 0.8674], ["Hf", 0.6358, 0.4615, 0.6586], ["O", 0.3489, 0.9655, 0.7294], ["Hf", 0.09, 0.4577, 0.7352], ["O", 0.8225, 0.9975, 0.912], ["Hf", 0.6355, 0.9688, 0.6535], ["Sr", 0.8045, 0.1346, 0.8683], ["O", 0.978, 0.9728, 0.6315], ["O", 0.222, 0.6591, 0.7496], ["O", 0.5046, 0.0061, 0.9632], ["O", 0.1651, 0.3579, 0.6314], ["O", 0.3503, 0.6625, 0.9634], ["O", 0.4601, 0.3384, 0.6831]]}, "definitions": "The barrier for holes is the channel's valence edge less the insulator's, and that for electrons is the insulator's conduction edge less the channel's. By our own rule, the glass's valence edge passes over one filled level for every 20 anions, which in oxides usually puts it 0.2 to 0.7 eV under the highest, and with nitrogen can put it further. Its conduction edge passes over up to as many empty levels that are spread over fewer than ten atoms.", "run_times": ["r²SCAN and HSE06 on the channel's crystal (8 atoms): 8 s on 16 vCPUs (Intel Xeon).", "melt, quench and vibrations of the glass with PET-MAD, 6 runs (104 atoms): 1,737 to 2,028 s each on 4 vCPUs (AMD EPYC).", "r²SCAN relaxation of the glass in the DFT code, 6 runs (104 atoms): 332 to 779 s each on 16 vCPUs (Intel Xeon).", "levels of the glass in the DFT code, once with HSE06 and twice with dielectric-dependent PBE0, 6 runs (104 atoms): 710 to 1,059 s each on 16 vCPUs (Intel Xeon).", "melt and quench of the insulator on the channel with PET-MAD, 10 runs (271 atoms): 1,146 to 1,581 s each on 16 vCPUs (AMD EPYC).", "r²SCAN relaxation of the stack in the DFT code, 10 runs (367 atoms): 189 to 1,115 s each on 16 vCPUs (Intel Xeon)."]}